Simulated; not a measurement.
{"material": "amorphous SiO₂/largely crystalline HfO₂ with an oxide layer of 75% Dy and 25% Cs", "family": "dipole layers between amorphous silica and largely crystalline hafnia", "design": {"dopant": "Dy", "codopant": "Cs", "share": 25}, "added_cations_1e14_per_cm2": {"Cs": 1.81, "Dy": 5.44}, "method": "Learned potentials made this structure. NEP89 quenched the two films, and PET-MAD relaxed them, and then, with every mass set to 25 u, melted the middle of the stack at 5000 K, held it at 3200 K for 4.5 ps, cooled it to 1400 K in 9 ps and then to 100 K, and relaxed it. r²SCAN in our DFT code at 500 eV (PAW, Γ point, dipole correction) then relaxed it for up to 12 steps, towards 0.12 eV/Å. Atoms tagged 0 stayed where the potentials put them, and those tagged 2 moved as one body. The undoped stacks' and crystalline oxides' values were calculated beforehand in our DFT code, with the same PAW files. A threshold shift is the vacuum step of a blank, which is the same stack with a layer of HfO₂, less this stack's. The learned potential is poor for open 4f shells, so it melted Y in place of Dy, and only the DFT relaxation tells the two apart. There Dy is trivalent, with its 4f electrons held in the core, so their levels are left out of the gap.", "check_against_measurements": "This method missed its check: for six elements, differences between mean shifts were 0.32 V off, where 0.25 was allowed and predicting no change gives 0.44. That supports a large change's direction, and not its size. The other quantities are unchecked. No measured shift was compared for Cs. Measured with Dy alone, in other stacks: about −0.25 V from a 1 nm cap, of which an unknown share reached the interface (Van Elshocht et al., Journal of Vacuum Science and Technology B 27, 209, 2009).", "limits": "There is no silicon channel, gate metal or fixed charge, and the layer was put at the interface by hand. The potentials have no explicit long-range electrostatics. PET-MAD's energies favour large dipoles more than r²SCAN's do, so it probably exaggerates differences between layers. The slab's free faces can set its gap. The melt's height is fixed by an assumed volume for each oxide, which the added thickness mostly repeats.", "note": "This is one small glass. Its step scatters from glass to glass by 0.6 to 1.2 V, depending on the layer, so only the mean of many is a prediction. A state's shares are as our DFT code divides it among the atoms, and another division would give other shares.", "caution": "Some of these results are doubtful; see the notes after them.", "zero_of_the_shifts": "The blank only adds HfO₂ to HfO₂, which should shift nothing, yet its vacuum step lies 0.26 ± 0.05 V from that of the stack with no layer, for an unknown cause. So the zero of these shifts is unsure by about that much, and those from the blank were mostly more negative than the measured ones.", "threshold_shift_of_all_cells_V": {"mean": -0.76, "standard_error": 0.079, "cells": 125, "mean_from_the_stack_with_no_layer": -0.489}, "r2SCAN": {"vacuum_step_hafnia_less_silica_eV": -0.002, "slab_gap_eV": 3.942, "highest_filled_state_shares": {"Si": 0.0, "O": 0.95, "Hf": 0.04, "Dy": 0.01, "Cs": 0.01}, "lowest_empty_state_shares": {"Si": 0.29, "O": 0.67, "Hf": 0.02, "Dy": 0.01, "Cs": 0.01}, "threshold_shift_V": -1.265, "largest_force_left_eV_per_angstrom": 0.281, "dopants": {"Cs": {"effective_coordination_number": 7.17, "oxygen_bond_angstrom": 3.067, "share_of_its_oxygens_on_Si": 0.44, "share_of_its_oxygens_on_Hf": 0.5}, "Dy": {"effective_coordination_number": 4.88, "oxygen_bond_angstrom": 2.226, "share_of_its_oxygens_on_Si": 0.39, "share_of_its_oxygens_on_Hf": 0.64}}, "Si_O_Si_bridges": 42, "oxygens_on_one_Si": 11, "O_O_bonds": 0}, "structure_from_the_learned_potentials": {"cell_angstrom": [10.5, 10.5, 30.0], "elements": "Si O Si O O O O O O Si O O Si O O O Si O O O Si O O O Si O O O O O Si O Si Si Si Si Si Si O O O O O Si Si O O O Si O O Si O Si Si O O Si O Si O O O O Si O O O O O Si O O O O Hf O O O O Hf O O Hf O Hf Hf O O O O O Hf O Hf O Hf O Hf Hf Hf O Hf O Hf O Hf O Hf O O Hf O O Hf O Hf O O O O O O Hf Hf Hf Hf O O O O Hf O O O O O O O O O Hf O O O O Dy O Dy Dy Cs O O O Dy O O O O Dy Dy Cs", "tags": "110101100111101110000000111110101111000111001001001010011001101110010001122221121222121211112112111212122211222112112211121112211222222211112212111111111111111111", "positions_angstrom": [[7.469, 6.42, 12.255], [7.33, 0.49, 17.041], [9.562, 9.841, 6.724], [0.317, 8.8, 12.368], [8.583, 8.67, 6.116], [8.928, 5.76, 12.154], [10.294, 3.53, 11.959], [3.155, 3.699, 8.28], [9.185, 4.072, 6.02], [3.276, 7.037, 10.971], [1.398, 9.847, 10.132], [10.128, 0.977, 11.198], [8.06, 8.366, 9.855], [2.905, 9.26, 8.012], [3.921, 8.448, 10.293], [5.856, 3.287, 10.364], [2.577, 8.937, 9.53], [1.441, 1.63, 7.715], [7.373, 2.01, 6.199], [2.531, 6.176, 7.729], [7.741, 3.559, 6.65], [5.068, 5.57, 8.009], [2.299, 7.861, 5.789], [6.284, 1.317, 8.471], [0.666, 2.274, 11.41], [1.363, 2.767, 10.014], [9.703, 8.162, 9.899], [4.454, 3.615, 12.646], [7.98, 0.571, 12.621], [8.574, 0.166, 7.741], [8.535, 0.7, 11.102], [7.752, 3.458, 8.306], [6.324, 0.068, 15.865], [6.904, 2.557, 9.37], [5.881, 3.767, 11.965], [7.619, 1.759, 13.698], [7.122, 0.737, 7.214], [2.515, 6.272, 6.112], [0.587, 4.054, 7.735], [1.609, 1.72, 12.587], [7.05, 3.003, 12.83], [3.556, 5.691, 10.123], [2.121, 0.061, 5.811], [1.067, 1.28, 6.146], [7.712, 7.816, 15.081], [4.037, 5.784, 5.635], [10.129, 0.573, 5.812], [1.74, 7.53, 10.281], [3.575, 5.255, 8.564], [0.416, 9.106, 7.236], [6.277, 5.351, 11.986], [7.108, 8.424, 6.815], [7.153, 7.059, 13.712], [5.492, 5.781, 6.449], [1.964, 9.177, 6.686], [7.941, 9.917, 10.314], [6.462, 1.211, 14.658], [1.657, 3.068, 8.451], [7.347, 8.009, 8.375], [10.202, 4.937, 12.782], [7.361, 7.477, 11.002], [6.373, 9.893, 6.656], [4.732, 0.028, 16.107], [1.007, 5.857, 12.714], [0.46, 8.62, 10.824], [0.985, 2.749, 5.437], [1.237, 5.369, 5.564], [8.022, 2.004, 10.355], [6.233, 7.219, 6.183], [6.572, 4.59, 6.123], [0.334, 4.105, 6.134], [9.268, 8.089, 14.913], [0.683, 9.419, 20.808], [2.344, 8.114, 22.742], [0.581, 3.18, 24.558], [4.093, 7.0, 23.029], [5.839, 5.594, 22.543], [0.515, 1.396, 20.85], [0.668, 6.633, 20.833], [7.597, 0.374, 24.494], [5.734, 0.055, 20.378], [4.089, 3.184, 24.556], [0.588, 0.371, 24.5], [4.087, 1.749, 23.031], [9.761, 2.438, 17.922], [0.593, 6.997, 23.036], [2.147, 6.007, 17.048], [7.585, 3.183, 24.553], [6.047, 4.041, 18.809], [2.258, 6.231, 15.12], [3.552, 7.757, 17.127], [7.789, 3.922, 16.662], [9.335, 4.333, 24.131], [1.615, 9.617, 14.925], [5.742, 5.511, 20.372], [2.331, 0.337, 22.546], [9.37, 0.005, 20.521], [5.03, 5.158, 15.576], [4.151, 2.794, 19.155], [2.335, 4.332, 24.131], [2.252, 0.236, 20.423], [5.837, 2.865, 22.736], [0.707, 7.994, 19.296], [4.085, 5.624, 24.497], [0.583, 1.747, 23.029], [4.099, 8.432, 24.557], [9.676, 3.478, 15.911], [0.678, 7.297, 17.387], [5.838, 4.334, 24.125], [7.593, 8.433, 24.555], [5.844, 8.117, 22.734], [4.064, 8.015, 19.111], [3.115, 3.977, 17.758], [9.336, 5.593, 22.55], [2.304, 5.273, 20.54], [2.268, 9.267, 18.832], [9.346, 9.585, 24.126], [9.346, 8.115, 22.742], [2.572, 1.405, 18.615], [4.091, 4.218, 20.586], [7.517, 9.529, 20.628], [0.598, 8.43, 24.563], [5.635, 6.557, 18.612], [6.295, 5.3, 16.962], [1.262, 2.858, 17.91], [7.588, 1.749, 23.025], [5.846, 9.582, 24.126], [7.381, 6.646, 20.708], [3.994, 9.51, 20.632], [5.84, 0.34, 22.543], [7.584, 5.626, 24.503], [7.593, 7.0, 23.03], [4.09, 0.374, 24.499], [2.334, 2.861, 22.746], [9.342, 0.34, 22.539], [2.329, 5.589, 22.547], [3.97, 1.563, 20.9], [5.562, 1.424, 18.905], [4.208, 6.785, 20.868], [6.8, 9.152, 15.201], [0.587, 5.622, 24.508], [2.344, 9.582, 24.131], [7.906, 1.548, 20.508], [9.335, 2.867, 22.737], [1.349, 3.807, 19.737], [9.001, 2.003, 14.521], [0.719, 7.59, 14.232], [3.574, 7.023, 12.497], [0.478, 0.79, 14.178], [3.735, 5.302, 13.834], [4.285, 0.085, 12.835], [7.395, 6.938, 16.477], [5.676, 9.198, 18.801], [9.483, 9.039, 18.972], [2.87, 9.759, 16.678], [0.885, 2.126, 15.867], [9.846, 4.678, 14.355], [0.593, 4.575, 16.956], [2.485, 6.55, 19.055], [7.544, 2.205, 18.263], [7.493, 8.093, 18.939], [9.193, 4.377, 20.15]]}, "structure_after_r2SCAN": {"cell_angstrom": [10.5, 10.5, 30.0], "elements": "Si O Si O O O O O O Si O O Si O O O Si O O O Si O O O Si O O O O O Si O Si Si Si Si Si Si O O O O O Si Si O O O Si O O Si O Si Si O O Si O Si O O O O Si O O O O O Si O O O O Hf O O O O Hf O O Hf O Hf Hf O O O O O Hf O Hf O Hf O Hf Hf Hf O Hf O Hf O Hf O Hf O O Hf O O Hf O Hf O O O O O O Hf Hf Hf Hf O O O O Hf O O O O O O O O O Hf O O O O Dy O Dy Dy Cs O O O Dy O O O O Dy Dy Cs", "tags": "110101100111101110000000111110101111000111001001001010011001101110010001122221121222121211112112111212122211222112112211121112211222222211112212111111111111111111", "positions_angstrom": [[7.198, 6.264, 12.12], [7.269, 0.245, 16.749], [9.562, 9.841, 6.724], [0.206, 8.939, 12.374], [8.583, 8.67, 6.116], [8.469, 5.346, 11.855], [10.346, 3.601, 11.838], [3.155, 3.699, 8.28], [9.185, 4.072, 6.02], [3.221, 7.046, 10.939], [1.202, 9.716, 10.063], [10.07, 1.016, 11.124], [8.005, 8.264, 9.872], [2.905, 9.26, 8.012], [3.826, 8.457, 10.259], [5.774, 3.32, 10.22], [2.456, 8.899, 9.506], [1.441, 1.63, 7.715], [7.373, 2.01, 6.199], [2.531, 6.176, 7.729], [7.741, 3.559, 6.65], [5.068, 5.57, 8.009], [2.299, 7.861, 5.789], [6.284, 1.317, 8.471], [0.637, 2.276, 11.372], [1.399, 2.742, 10.0], [9.608, 7.921, 9.993], [4.254, 3.38, 12.45], [7.902, 0.455, 12.5], [8.574, 0.166, 7.741], [8.508, 0.645, 11.015], [7.752, 3.458, 8.306], [6.18, -0.095, 15.628], [6.883, 2.562, 9.339], [5.686, 3.648, 11.831], [7.486, 1.669, 13.519], [7.122, 0.737, 7.214], [2.515, 6.272, 6.112], [0.587, 4.054, 7.735], [1.522, 1.641, 12.533], [6.868, 2.903, 12.667], [3.555, 5.691, 10.117], [2.121, 0.061, 5.811], [1.067, 1.28, 6.146], [7.575, 7.728, 14.911], [4.037, 5.784, 5.635], [10.129, 0.573, 5.812], [1.685, 7.453, 10.26], [3.575, 5.255, 8.564], [0.416, 9.106, 7.236], [5.881, 5.285, 12.0], [7.108, 8.424, 6.815], [7.068, 6.855, 13.603], [5.492, 5.781, 6.449], [1.964, 9.177, 6.686], [7.982, 9.84, 10.23], [6.343, 1.094, 14.467], [1.657, 3.068, 8.451], [7.347, 8.009, 8.375], [9.927, 5.01, 12.536], [7.144, 7.405, 10.943], [6.373, 9.893, 6.656], [4.598, -0.044, 15.868], [0.395, 6.264, 12.313], [0.367, 8.441, 10.889], [0.985, 2.749, 5.437], [1.237, 5.369, 5.564], [7.937, 1.966, 10.348], [6.233, 7.219, 6.183], [6.572, 4.59, 6.123], [0.334, 4.105, 6.134], [9.086, 8.158, 14.735], [0.553, 9.067, 20.342], [2.207, 7.778, 22.321], [0.444, 2.844, 24.136], [3.956, 6.664, 22.607], [5.702, 5.258, 22.122], [0.379, 1.056, 20.415], [0.543, 6.317, 20.357], [7.46, 0.038, 24.072], [5.636, -0.221, 19.956], [3.952, 2.848, 24.134], [0.451, 0.035, 24.078], [3.95, 1.413, 22.609], [9.657, 2.239, 17.559], [0.456, 6.661, 22.614], [2.208, 5.681, 16.598], [7.448, 2.847, 24.132], [5.987, 3.796, 18.438], [2.111, 5.782, 14.651], [3.518, 7.499, 16.704], [7.742, 3.773, 16.352], [9.199, 3.997, 23.709], [1.489, 9.455, 14.72], [5.612, 5.2, 20.002], [2.195, 0.001, 22.124], [9.262, -0.336, 20.103], [4.882, 4.975, 15.427], [4.004, 2.485, 18.765], [2.198, 3.996, 23.709], [2.128, -0.093, 20.013], [5.7, 2.529, 22.314], [0.596, 7.674, 18.788], [3.949, 5.288, 24.075], [0.446, 1.411, 22.607], [3.962, 8.096, 24.136], [9.616, 3.399, 15.591], [0.744, 7.114, 16.756], [5.701, 3.998, 23.703], [7.456, 8.097, 24.134], [5.707, 7.781, 22.312], [3.958, 7.732, 18.727], [3.038, 3.67, 17.328], [9.199, 5.257, 22.128], [2.194, 4.994, 20.116], [2.165, 8.945, 18.451], [9.209, 9.249, 23.705], [9.21, 7.779, 22.32], [2.453, 1.066, 18.181], [3.979, 3.917, 20.17], [7.406, 9.234, 20.232], [0.461, 8.094, 24.141], [5.511, 6.292, 18.271], [6.249, 5.097, 16.707], [1.162, 2.56, 17.498], [7.452, 1.413, 22.603], [5.709, 9.246, 23.704], [7.262, 6.329, 20.319], [3.888, 9.21, 20.229], [5.704, 0.004, 22.122], [7.447, 5.29, 24.081], [7.456, 6.664, 22.608], [3.953, 0.038, 24.077], [2.197, 2.525, 22.324], [9.205, 0.004, 22.117], [2.192, 5.253, 22.126], [3.821, 1.249, 20.479], [5.461, 1.189, 18.52], [4.051, 6.469, 20.458], [6.535, 8.968, 14.942], [0.45, 5.286, 24.086], [2.208, 9.246, 23.709], [7.758, 1.24, 20.11], [9.198, 2.531, 22.315], [1.324, 3.461, 19.364], [8.89, 1.977, 14.248], [0.557, 7.448, 14.266], [3.439, 7.037, 12.469], [0.255, 0.492, 13.877], [3.854, 5.207, 13.586], [4.054, 0.198, 12.697], [7.323, 6.803, 16.28], [5.56, 8.931, 18.398], [9.364, 8.686, 18.526], [2.788, 9.546, 16.386], [0.732, 1.956, 15.515], [9.733, 4.784, 14.14], [0.537, 4.389, 16.694], [2.363, 6.261, 18.603], [7.466, 1.994, 17.929], [7.367, 7.789, 18.594], [9.118, 4.084, 19.752]]}, "notes_on_the_results": {"known_limit": "Where our DFT code holds a lanthanide's 4f shell in the core, it uses pslibrary's PAW files with an added f projector. That projector was set by agreement with VASP, so a repeat in VASP isn't wholly independent. "}, "run_times": ["melt and quench of 2 cells with the learned potential PET-MAD, 64 runs (162 atoms): 1,912 to 5,877 s each on 4 vCPUs (AMD EPYC, Intel Xeon).", "r²SCAN relaxation in our DFT code, 126 runs (162 atoms): 134 to 1,678 s each on 16 vCPUs (AMD EPYC, Intel Xeon).", "HSE06 single point in our DFT code, 4 runs (162 atoms): 499 to 772 s each on 16 vCPUs (AMD EPYC)."]}